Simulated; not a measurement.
{"formula": "NiCO3", "space_group": "R-3c", "property": "the formation energy and the cohesive energy", "method": {"name": "the RPA on formation and cohesion, starting from the crystal as relaxed in r²SCAN+U (U = 2.4 eV on Ni)", "program": "VASP 6.6.1", "as_run": ["VASP calculated the energy by the RPA, with exact exchange, on r²SCAN's orbitals, for the structure that r²SCAN+U relaxed, and moved no atom."], "by_quantity": ["formation energy: RPA; from ferromagnetic fcc Ni and O₂ molecules", "cohesive energy: RPA"], "in_general": "Exact exchange plus correlation in the random-phase approximation (RPA), on r²SCAN's orbitals, for the relaxed crystal, its elements and most free atoms, without vibrations. It takes metals and magnets. In our tests it missed 41 measured formation enthalpies by 0.05 eV per atom on average, and r²SCAN by 0.07. Twelve light insulators' cohesive energies were 0.1 to 0.4 eV per atom below the measurements in Goldzak et al. (2022). VASP gives the exchange and correlation energies. In a second check, our DFT code repeats them for the crystal and most elements, but no free atom. Our own scripts combine and extrapolate runs with several cutoffs, k-meshes, boxes and frozen cores.", "caveats": ["In our tests on six magnetic compounds with O, S or F and no f element, VASP's RPA missed the measured formation enthalpies by 0.05 eV per atom on average (r²SCAN by 0.08), and bound NiO 0.12 too weakly.", "The error is judged from the changes with the k-mesh and from tests against a second program. The cohesive energy's error also has an allowance for the free atoms, which is largest, and partly a guess, for an open d shell. Both errors leave out the RPA's own error.", "The RPA's orbitals, r²SCAN's and not PBEsol's, were chosen here partly because they matched measured energies and volumes slightly better, in tests that may have included this crystal."]}, "notes": ["VASP calculated the energy by the RPA, with exact exchange, on r²SCAN's orbitals, for the structure that r²SCAN+U relaxed, and moved no atom.", "In our tests on six magnetic compounds with O, S or F and no f element, VASP's RPA missed the measured formation enthalpies by 0.05 eV per atom on average (r²SCAN by 0.08), and bound NiO 0.12 too weakly. Our DFT code's RPA bound NiO and MnO 0.03 and 0.09 more weakly than VASP's did, so a formation energy's error allows 0.03 eV for each μB.", "The error is judged from the changes with the k-mesh and from tests against a second program. The cohesive energy's error also has an allowance for the free atoms, which is largest, and partly a guess, for an open d shell. Both errors leave out the RPA's own error. The calculations went as far as 64 k-points for NiCO₃."], "values": {"formation_energy_by_the_RPA_in_eV_per_atom": "-1.38 (from ferromagnetic fcc Ni and O₂ molecules)", "cohesive_energy_by_the_RPA_in_eV_per_atom": 5.13}, "structure": {"cell": {"a": 4.608, "c": 14.694}, "sites": [["Ni", "6b", 0, 0, 0], ["C", "6a", 0, 0, 0.25], ["O", "18e", 0.2787, 0, 0.25]], "relaxed_in": "r²SCAN+U (U = 2.4 eV on Ni)", "starting_structure": "a measured one from the Crystallography Open Database"}, "notes_on_the_results": {"notes": ["Formation energy by the RPA: −1.38 ± 0.04 eV per atom, from ferromagnetic fcc Ni (space group Fm-3m), graphite (space group P6_3/mmc) and O₂ molecules, whose energies were found beforehand. r²SCAN makes the moments of metallic Ni too large, so the magnetic part of its energy is the RPA's on PBEsol's orbitals, which in VASP changes the metal's energy by only 0.001 eV for each Ni atom. Solid Ni and C are as r²SCAN+rVV10 relaxed them.", "r²SCAN+U itself gives a formation energy of −1.506 eV per atom, from Ni's fitted energy and O₂'s fitted energy.", "Cohesive energy by the RPA: 5.13 ± 0.13 eV per atom, from free atoms, without zero-point motion. For comparison, it gives 4.3 ± 0.6 for ferromagnetic fcc Ni, 7.10 for graphite and 2.46 for O₂ molecules, in eV per atom.", "On the same structure as the RPA, exact exchange alone gives 3.4 eV per atom.", "NiCO₃ was run with spin, in the magnetic order that it was relaxed in, and r²SCAN's orbitals give it up to 1.7 μB on an atom."], "on_the_method": {"uncertainty_of_the_calculation": {"formation energy": "0.04 eV per atom", "cohesive energy": "0.13 eV per atom"}}}, "run_times": {"this_calculation": ["Choice of k-meshes: 1 s on 4 vCPUs (AMD EPYC).", "VASP, r²SCAN ground state, 2 runs (10 atoms, spin-polarised): 33 s (2×2×2 k-mesh) and 2.3 min (6×6×6 k-mesh) on 16 vCPUs.", "VASP, RPA@r²SCAN total energy with its ground state (10 atoms, 2×2×2 k-mesh, 540 eV cutoff, all bands, 360 eV response cutoff, spin-polarised): 20 min on 32 vCPUs (Intel Xeon).", "VASP, RPA@r²SCAN total energy at reduced cutoffs with its ground state (10 atoms, 2×2×2 k-mesh, 400 eV cutoff, bands to 220 eV, 150 eV response cutoff, spin-polarised): 3.0 min on 16 vCPUs (Intel Xeon).", "VASP, RPA@r²SCAN total energy at reduced cutoffs with its ground state, 2 runs (10 atoms, 400 eV cutoff, bands to 220 eV, 150 eV response cutoff, spin-polarised): 6.2 min (3×3×3 k-mesh) and 23 min (4×4×4 k-mesh) on 32 vCPUs (Intel Xeon).", "Together these used 28 vCPU-hours."]}}